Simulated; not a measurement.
{"formula": "Pa2OsSi2", "space_group": "Immm", "property": "Mössbauer parameters", "of": {"nucleus": "189Os"}, "method": {"name": "r²SCAN", "program": "dft", "known_error": "These runs use's own PAW data, which differ from the ground state's."}, "notes": ["The parameters are for atoms at rest. Velocities are for the γ ray of 36.2 keV. The coupling is eQVzz, for the ground level's tabulated quadrupole moment Q of +860 mb (Stone, IAEA, INDC(NDS)-0833, 2021).", "The isomer shift is against a source of ¹⁸⁹Ir, from the density at the nucleus by a straight line that is fitted to the measured shifts of 5 sites. So few sites, none of them in an alloy, make the known error itself unsure, and three of them are complex ions, which we calculated in salts of our own choice. We haven't compared this nucleus's calculated couplings with measured ones.", "Spin–orbit coupling is left out, which can move the gradients at and beside Pa and Os. In our tests it moved some heavy elements' by next to nothing, and Bi's in Bi₂Se₃ by over half.", "The remaining notes are on the crystal's structure and ground state.", "Few compounds of Pa have been made, so a missing competing phase is likelier than usual.", "DFT can miss strong correlation in the 5f bands of protactinium, so the real states at the Fermi level may be quite different."], "structure": {"cell": {"a": 3.733, "b": 5.717, "c": 8.816}, "sites": [["Pa", "4i", 0, 0, 0.2742], ["Os", "2b", 0, 0.5, 0.5], ["Si", "4g", 0, 0.2883, 0]], "relaxed_in": "r²SCAN", "starting_structure": "a calculated one from the Open Quantum Materials Database"}, "values": {"sites": {"Os": {"isomer_shift_mm_per_s": -0.73, "quadrupole_coupling_mm_per_s": 7.06, "Vzz_1e21_V_per_m2": 9.91, "asymmetry": 0.48, "Vzz_axis": "along c"}}}, "ground_state": {"method": "r²SCAN", "program": "dft", "energy_above_hull_meV_per_atom": 0, "magnetic_order": "none"}, "notes_on_the_results": {"notes": ["By Löwdin's projections in the DFT code, Os's d orbitals hold 6.98 electrons, and dxy + dx²−y² − (dxz + dyz)/2 − dz² is −0.04, with z along the axis of Vzz. These counts move charge from anions to cations, so they compare only between sites with like neighbours, and to about 0.03 electron. A positive imbalance makes Vzz more positive, but uneven p orbitals, which aren't counted, often outweigh it."]}, "run_times": {"this_property": ["r²SCAN single point with electric field gradients (5 atoms, 4,608 k-points): 60 s on 4 vCPUs (Intel Xeon).", "r²SCAN single point with electric field gradients on a coarser k-mesh as a check (5 atoms, 2,160 k-points): 51 s on 4 vCPUs (Intel Xeon).", "r²SCAN single point (5 atoms, 1,080 k-points): 41 s on 4 vCPUs (Intel Xeon).", "Together these used 10 vCPU-minutes."]}}